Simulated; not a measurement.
{"formula": "Fe3InSnS2", "space_group": "R-3m", "property": "magnetocrystalline anisotropy and orbital moments", "method": {"name": "r²SCAN with spin–orbit coupling, in the projected form, by second variation, summed by tetrahedra, without the spins' canting", "program": "dft", "known_error": "On 20 ferromagnetic metals in our tests, given their measured structures and orders, it had the measured easy direction for 16 and the anisotropy constant within a factor of two for 10, but another order can reverse its sign. r²SCAN has no unique form for spins that can tilt. On 60 random magnets with small cells, in the DFT code but with smearing, older PAW data and coarser k-meshes, the spin–orbit part in its multicollinear form, which we trust less, differed from the projected form's by a median of 21%, and had the other sign for 6."}, "notes": ["The anisotropy field is 2K/M, the magnetic hardness is √(K/μ₀M²), and the bound on the energy product is for a coercivity as large as that field.", "The anisotropy is for 0 K, and includes the dipolar energy. We haven't tested the orbital moments against measurements.", "The remaining notes are on the crystal's structure and ground state.", "r²SCAN can give a metal moments that are too large, or that the real one lacks, and can choose the wrong order.", "r²SCAN puts the magnetic metals Cr, Fe and Co too low in energy beside many of their compounds, so this crystal's energy above the hull may be too high."], "caution": "Some of these results are doubtful; see the notes after them.", "structure": {"cell": {"a": 5.436, "c": 13.907}, "sites": [["Fe", "9d", 0.5, 0, 0.5], ["In", "3a", 0, 0, 0], ["Sn", "3b", 0, 0, 0.5], ["S", "6c", 0, 0, 0.282]], "relaxed_in": "r²SCAN", "starting_structure": "a calculated one, made by putting other elements into a structure from the Materials Project or the Crystallography Open Database and relaxing it with the learned potential PET-OMat"}, "values": {"anisotropy_constant_MJ_per_m3": 0.035, "anisotropy_energy_meV_per_magnetic_atom": 0.0086, "easy_axis": "c", "direction_is_clear_of_the_k_point_error": true, "anisotropy_field_T": 0.13, "magnetic_hardness_parameter": 0.3, "bound_on_the_energy_product_kJ_per_m3": 57, "spin_magnetisation_T": 0.69, "orbital_moments_μB": {"spins along c": {"Fe": 0.071, "In": -0.003, "Sn": 0.002, "S": -0.001}, "spins along a": {"Fe": 0.061, "In": -0.007, "Sn": -0.005, "S": -0.002}}}, "ground_state": {"method": "r²SCAN", "program": "dft", "energy_above_hull_meV_per_atom": 126, "magnetic_order": "ferromagnetic"}, "notes_on_the_results": {"notes": ["Spin–orbit coupling is added to the collinear state by second variation. In r²SCAN the spin moments within atomic spheres are Fe 2.47, In −0.07, Sn −0.09 μB.", "The easy axis is c. Spins at right angles to it, along a, cost 0.0086 meV per magnetic atom more, so K = 0.0346 MJ/m³, to within about 0.0164 from the k-points and how they are summed.", "In meV per magnetic atom, the energy along a less that along c is made of +0.040 from spin–orbit coupling in second variation with smearing, +0.008 from removing the smearing and −0.040 from the dipolar fields between the atoms (without a sample's shape). Half the change in each element's spin–orbit energy is Fe +0.122, In +0.025, Sn −0.104, S −0.002. That splits what two elements cause together equally between them, and would add up to the first part if second order were exact.", "Orbital moments are means over a site's atoms, projected on orthogonalised (Löwdin) atomic orbitals, in second variation, and positive where parallel to the atom's spin.", "The elements' parts nearly cancel, so second variation may be far off a self-consistent result.", "The dipolar part is summed over the spin density of the run without spin–orbit coupling. It leaves out each atom's field on itself, taking an atom to be all the points that lie nearest to it. With touching spheres as the atoms, it would be −0.038 meV per magnetic atom, in place of −0.040.", "In its projected form, r²SCAN sees the spin density only along the direction that is being tested, so a tilt of the spins away from that direction has no exchange field. Symmetry lets the spins cant when they lie along some of these directions. The projected form leaves out the energy of that canting, which can exceed the whole anisotropy, and reverse its sign.", "The finest k-mesh has 2,744 points. The directions' energies are summed on it by tetrahedra, which have no smearing but converge more slowly with the k-mesh. The density, the spin and orbital moments and the elements' shares have a Gaussian smearing of 0.1 eV. The PAW data and the cutoff, of 561 eV, are the defaults of the DFT code."]}, "run_times": {"this_property": ["r²SCAN single point (7 atoms, 7×7×7 k-mesh, spin-polarised): 16 s on 4 vCPUs (Intel Xeon).", "NumPy and SciPy, dipolar sum over the spin density: 4 s on 4 vCPUs (Intel Xeon).", "r²SCAN single point with force-theorem magnetic anisotropy, continued from the converged state (7 atoms, 7×7×7 k-mesh, 14×14×14 k-mesh for the non-self-consistent bands, spin-polarised): 1.7 min on 4 vCPUs (Intel Xeon).", "Together these used 8.3 vCPU-minutes."]}}